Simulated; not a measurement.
{"formula": "Mg2Ni3Ge", "space_group": "R-3m", "property": "relaxed structure and formation energy", "method": {"name": "r²SCAN", "program": "dft", "known_error": "On alloys and other crystals with few anions or none in our tests, it missed measured formation enthalpies by 0.05 eV per atom and volumes by 1.5% on average. Its competing phases and elements may have used one too. Put on one zero, their energies agreed within 0.13 meV per atom in nine of ten, but about one magnetic run in fifty ended in another state."}, "notes": ["A learned potential took the relaxation's first steps, and DFT finished it. No distortion of lower symmetry was looked for, except any that an order of spins or orbitals brings, so the crystal may be unstable against one.", "The hull is built from a list of measured and predicted phases of these elements, in the same method. Most of those were relaxed by a learned potential and then loosely by DFT, which in a few left the potential's cell as it was.", "In our tests the cohesive energies of 22 transition metals missed by 0.4 eV per atom on average, and a compound carries its elements' errors in proportion.", "The states at the Fermi level are averaged over about 0.1 eV.", "The formation energy is relative to hcp Mg, ferromagnetic fcc Ni and diamond Ge.", "Our list of phases has no other structure of this formula, so none was compared."], "structure": {"cell": {"a": 4.985, "c": 11.24}, "sites": [["Mg", "6c", 0, 0, 0.3754], ["Ni", "9d", 0.5, 0, 0.5], ["Ge", "3a", 0, 0, 0]], "relaxed_in": "r²SCAN", "before_relaxation": {"source": "a calculated one, made by putting other elements into a structure from the Materials Project or the Crystallography Open Database and relaxing it with the learned potential PET-OMat", "space_group": "R-3m", "cell": {"a": 5.035, "c": 11.327}, "sites": [["Mg", "6c", 0, 0, 0.3753], ["Ni", "9d", 0.5, 0, 0.5], ["Ge", "3a", 0, 0, 0]]}}, "values": {"formation_energy_eV_per_atom": -0.355, "energy_above_hull_meV_per_atom": 0, "cohesive_energy_eV_per_atom": 3.9, "band_gap_eV": 0.0, "states_at_fermi_level_per_eV_per_atom": 0.38, "unenhanced_sommerfeld_coefficient_mJ_per_K2_per_mol_of_atoms": 0.89, "density_g_per_cm3": 6.12, "volume_Å3_per_atom": 13.44, "magnetic_order": "none", "dimensions_of_bonding": 3, "is_polar": false, "nearest_neighbours_Å": {"Ni–Ge": 2.36, "Mg–Ni": 2.75}, "neighbours": {"Mg": "9 Ni (3 at 2.75 and 6 at 2.86 Å), 4 Mg (1 at 2.80 and 3 at 3.03 Å) and 3 Ge at 2.92 Å", "Ni": "2 Ge at 2.36 Å, 4 Ni at 2.49 Å and 6 Mg (2 at 2.75 and 4 at 2.86 Å)", "Ge": "6 Ni at 2.36 Å and 6 Mg at 2.92 Å [icosahedron]"}, "lowest_mixture_of_other_formulas": [{"formula": "Mg6Ni16Ge7", "space_group": "Fm-3m", "share_of_atoms": 0.453, "formation_energy_eV_per_atom": -0.357, "structure_is_from": "the Materials Project"}, {"formula": "Mg3Ni2Ge", "space_group": "Fd-3m", "share_of_atoms": 0.344, "formation_energy_eV_per_atom": -0.298, "structure_is_by_analogy": true}, {"formula": "MgNi2", "space_group": "P6_3/mmc", "share_of_atoms": 0.203, "formation_energy_eV_per_atom": -0.167, "structure_is_from": "the Materials Project"}], "energy_above_that_mixture_meV_per_atom": -56}, "notes_on_the_results": {"notes": ["The relaxed crystal is itself among the listed phases, one built by analogy with a form of Mg₂Ni₃Si.", "No lower state came from starting with parallel spins."]}, "run_times": {"relaxation_and_ground_state": ["The learned potential PET-OMat, first guess at the structure, which DFT may not use (6 atoms): 18 s on 4 vCPUs (Intel Xeon).", "r²SCAN single point, 5 runs (6 atoms): from 8 s (500 k-points, light settings) to 15 s (11×11×11 k-mesh) on 4 vCPUs (AMD EPYC), summing to 58 s.", "r²SCAN relaxation (6 atoms, 8×8×8 k-mesh, 5 steps): 13 s on 4 vCPUs (AMD EPYC).", "r²SCAN relaxation (6 atoms, 11×11×11 k-mesh, 4 steps): 10 s on 16 vCPUs (AMD EPYC).", "r²SCAN single point with band energies (6 atoms, 676 k-points, bands at 278 k-points): 21 s on 4 vCPUs (AMD EPYC).", "Together these used 10 vCPU-minutes."]}}